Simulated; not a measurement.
{"formula": "KTl3(CO3)4", "space_group": "R32", "property": "relaxed structure and formation energy", "method": {"name": "r²SCAN", "program": "our DFT code", "known_error": "On oxides and halides in our tests, it missed measured formation enthalpies by 0.07 eV per atom and volumes by 1% on average. Its competing phases and elements may have used any of our builds. Put on one zero, their energies agreed within 0.13 meV per atom in nine of ten, but about one magnetic run in fifty ended in another state."}, "notes": ["A learned potential took the relaxation's first steps, and DFT finished it. No distortion of lower symmetry was looked for, except any that an order of spins or orbitals brings, so the crystal may be unstable against one.", "The values with spin–orbit coupling rest on a further run, with no atom moved. All the others leave it out. In our tests on six compounds, our DFT code and VASP differed by 0.01 eV per atom on average in the coupling's effect on the formation energy.", "The hull is built from a list of measured and predicted phases of these elements, in the same method. Most of those were relaxed by a learned potential and then loosely by DFT, which in a few left the potential's cell as it was.", "Without spin–orbit coupling, which lowers free atoms of Tl, Pb, Bi and Po, the cohesive energy is too high.", "The states at the Fermi level are averaged over about 0.1 eV.", "A label such as C1 counts that element's sites, in the structure's order.", "The formation energy is relative to bcc K, hcp Tl, graphite and O₂ molecules.", "Our list of phases has no other structure of this formula, so none was compared."], "values": {"formation_energy_eV_per_atom": -1.248, "energy_above_hull_meV_per_atom": 88, "cohesive_energy_eV_per_atom": 4.83, "band_gap_eV": 0.0, "states_at_fermi_level_per_eV_per_atom": 0.22, "unenhanced_sommerfeld_coefficient_mJ_per_K2_per_mol_of_atoms": 0.52, "density_g_per_cm3": 5.32, "volume_Å3_per_atom": 13.92, "magnetic_order": "none", "formation_energy_with_spin_orbit_eV_per_atom": -1.225, "band_gap_with_spin_orbit_eV": 0.0, "states_at_fermi_level_with_spin_orbit_per_eV_per_atom": 0.22, "dimensions_of_bonding": 3, "is_polar": false, "nearest_neighbours_Å": {"C–O": 1.27, "Tl–O": 2.37, "K–O": 2.66}, "neighbours": {"K": "6 O at 2.66 Å [distorted KO₆ trigonal prism; 6 more O at 3.54 Å]", "Tl": "6 O (2 at 2.37, 2 at 2.44 and 2 at 2.45 Å)", "C1 and C2": "3 O at 1.27 to 1.31 Å", "O1 and O2": "1 C at 1.29 to 1.31 Å and 2 Tl at 2.44 to 2.45 Å", "O3": "1 C at 1.27 Å, 1 Tl at 2.37 Å (C–O–Tl 132°) and 1 K at 2.66 Å"}, "lowest_mixture_of_other_formulas": [{"formula": "TlCO3", "space_group": "R-3", "share_of_atoms": 0.5, "formation_energy_eV_per_atom": -1.217, "structure_is_by_analogy": true}, {"formula": "KTl(CO3)2", "space_group": "R-3", "share_of_atoms": 0.5, "formation_energy_eV_per_atom": -1.455, "structure_is_by_analogy": true}], "energy_above_that_mixture_meV_per_atom": 88}, "structure": {"cell": {"a": 10.382, "c": 8.948}, "sites": [["K", "3a", 0, 0, 0], ["Tl", "9d", 0.5149, 0, 0], ["C", "3b", 0, 0, 0.5], ["C", "9e", 0.4853, 0, 0.5], ["O", "9e", 0.6118, 0, 0.5], ["O", "9e", 0.8759, 0, 0.5], ["O", "18f", 0.0338, 0.2101, 0.8081]], "relaxed_in": "r²SCAN", "before_relaxation": {"source": "a calculated one from the Alexandria database", "space_group": "R32", "cell": {"a": 10.576, "c": 9.133}, "sites": [["K", "3a", 0, 0, 0], ["Tl", "9d", 0.5166, 0, 0], ["C", "3b", 0, 0, 0.5], ["C", "9e", 0.4829, 0, 0.5], ["O", "9e", 0.6084, 0, 0.5], ["O", "9e", 0.877, 0, 0.5], ["O", "18f", 0.0328, 0.2108, 0.8092]]}}, "notes_on_the_results": {"notes": ["Through its 6 O, Tl shares edges with 2 Tl, and corners with 6 C. Through its 3 O, C1 shares corners with 6 Tl. Through its 3 O, C2 shares corners with 4 Tl. That count leaves out K.", "No lower state came from starting with parallel or opposed spins.", "Its Fermi level lies about 1.1 eV above a gap of about 0.5 eV, with 2 electrons between them for every 20 atoms."]}, "run_times": {"relaxation_and_ground_state": ["The learned potential PET-MAD, first guess at the structure, which DFT may not use (20 atoms): 9 s on 4 vCPUs (AMD EPYC).", "Our DFT code, r²SCAN single point, 6 runs (20 atoms): from 14 s (100 k-points, light settings) to 30 s (54 k-points, spin-polarised) on 4 vCPUs (Intel Xeon), summing to 2.0 min.", "Our DFT code, r²SCAN single point, 6 runs: from 13 s (20 atoms, 325 k-points) to 46 s (40 atoms, 64 k-points, spin-polarised, light settings) on 16 vCPUs (Intel Xeon), summing to 2.6 min.", "Our DFT code, r²SCAN relaxation (20 atoms, 175 k-points, 7 steps): 28 s on 16 vCPUs (Intel Xeon).", "Our DFT code, r²SCAN single point with band energies (20 atoms, 160 k-points, bands at 94 k-points): 15 s on 16 vCPUs (Intel Xeon).", "Our DFT code, r²SCAN single point with density of states (20 atoms, 80 k-points, 640-point k-mesh for the density of states): 16 s on 16 vCPUs (Intel Xeon).", "Our DFT code, r²SCAN+SOC single point with density of states (20 atoms, 80 k-points, 640-point k-mesh for the density of states): 74 s on 16 vCPUs (Intel Xeon).", "Together these used 86 vCPU-minutes."]}}